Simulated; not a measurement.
{"formula": "Y4Bi2TeSe", "space_group": "P2/m", "property": "orbital make-up of the electronic states", "method": {"name": "r²SCAN+rVV10, with Löwdin's projections of the states", "program": "our DFT code", "known_error": "In our tests on 61 crystals, our DFT code and VASP agreed within 0.05 eV on a centre and 1 point on a share nine times in ten, but another choice of orbitals often changes a share by 10 to 60% of itself, and typically moves a centre by 0.1 eV, or by 0.3 for an early metal's d and 0.7 for a metal's p."}, "notes": ["Our DFT code projects the states on free atoms' orbitals, made orthogonal by Löwdin's method, and our own script averages over energy, so counts and shares are approximate.", "A shell's centre is the mean energy of the middle 80% of its filled states, over all its element's atoms, and its marks are the means around their 10% and 90% points. Its count includes its share of the bonds, so a formally empty shell has one too.", "Energies are from the Fermi level, and states are counted down to −17 eV. A shell may have gaps between its marks, so its centre is a mean and needn't be a level. Weight in a distant band can pull a mark far out, and the centre too.", "Densities of states are of both spins, and are converged to about 5%, except beside narrow peaks and in dips. Those at the Fermi level are averaged over about 0.1 eV, so beside a steep edge they take in its tail.", "The rest of the states lies in shells that aren't named, such as most elements' outer s, or in no orbital, as between the atoms. Most metals' empty p shells aren't projected on, so their neighbours' counts and shares take in part of that weight.", "The d shell of Y is wide enough to take in part of the neighbours' states, so its weight in the filled states and at the Fermi level can be too high.", "These states are calculated without spin–orbit coupling, which would split Bi 6p, Se 4p and Te 5p."], "structure": {"cell": {"a": 7.47, "b": 4.333, "c": 7.519, "beta": 109.47}, "sites": [["Y", "2m", 0.2549, 0, 0.7429], ["Y", "2n", 0.2613, 0.5, 0.2628], ["Bi", "1a", 0, 0, 0], ["Bi", "1f", 0, 0.5, 0.5], ["Te", "1e", 0.5, 0.5, 0], ["Se", "1g", 0.5, 0, 0.5]], "relaxed_in": "r²SCAN+rVV10", "starting_structure": "a calculated one from the Alexandria database"}, "values": {"filled_shells": {"Y 4d": {"electrons_per_atom": 2.1, "centre_eV": null, "lower_mark_eV": null, "upper_mark_eV": -0.4}, "Bi 6s": {"electrons_per_atom": 1.6, "centre_eV": -11.48, "lower_mark_eV": -11.8, "upper_mark_eV": -10.9}, "Bi 6p": {"electrons_per_atom": 3.9, "centre_eV": -2.88, "lower_mark_eV": -4.4, "upper_mark_eV": -1.8}, "Te 5s": {"electrons_per_atom": 1.6, "centre_eV": -12.96, "lower_mark_eV": -13.1, "upper_mark_eV": -12.4}, "Te 5p": {"electrons_per_atom": 4.5, "centre_eV": -4.66, "lower_mark_eV": -5.7, "upper_mark_eV": -3.1}, "Se 4p": {"electrons_per_atom": 4.7, "centre_eV": -5.01, "lower_mark_eV": -5.8, "upper_mark_eV": -3.8}}, "states_at_the_fermi_level_per_eV_per_atom": 0.4, "mean_states_per_eV_per_atom_in_ranges_from_the_fermi_level": {"−1.5 to 0 eV": 0.19, "−0.3 to 0 eV": 0.38, "0 to 0.3 eV": 0.41, "0 to 1.5 eV": 0.67}, "shares_at_the_fermi_level_percent": {"Y 4d": 81, "Bi 6p": 7, "Te 5p": 2, "Se 4p": 2, "the rest": 8}, "states_at_the_fermi_level_per_eV_per_atom_of_its_element": {"Y 4d": 0.64, "Bi 6s": 0.004, "Bi 6p": 0.11, "Te 5s": 0.008, "Te 5p": 0.065, "Se 4p": 0.056}}, "ground_state": {"method": "r²SCAN+rVV10", "program": "our DFT code", "energy_above_hull_meV_per_atom": 46, "magnetic_order": "none"}, "notes_on_the_results": {"notes": ["Part of Y 4d lies far down, among the s bands, which pull its lower mark down to −9.0 eV, and can pull its centre too, which comes out at −3.24 eV, so neither is given as a value.", "Within 1.5 eV of the Fermi level the density of states, per eV and atom and averaged over about 0.1 eV, is highest (1.13) at the upper end of that range. Within 1.5 eV of the Fermi level it is lowest (0.077) at −1.15 eV."]}, "run_times": {"this_property": ["Our DFT code, r²SCAN+rVV10 single point with density of states (8 atoms, 200 k-points, 1,500-point k-mesh for the density of states): 25 s on 16 vCPUs (AMD EPYC)."]}}